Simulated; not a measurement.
{"material": "amorphous Ge₁₉Se₈₁", "family": "infrared chalcogenide glasses", "design": {"base": "Se", "second": "Ge", "second_percent": 19, "third": null, "third_percent": 0, "fourth": null, "fourth_percent": 0}, "nominal_atomic_percent": {"Ge": 19.0, "Se": 81.0}, "method": "One cell of this glass, which learned potentials quenched from the melt and DFT then relaxed. One cell's values scatter about the glass's. The melts were cooled under a load, which was chosen to bring six trial glasses near their measured densities. So fast a quench leaves more disorder than a real glass has, and the composition may really crystallise or unmix. VASP then calculated the cells in r²SCAN+rVV10 at one k-point, without spin. A learned potential proposes how the ions follow a strain or a field, and directions in which it slides are pinned. That can leave one cell's modulus a fifth too high. The moduli are Voigt's averages, an upper bound. Neighbours are counted within 0.4 Å of the sum of their covalent radii but not across four-membered rings, and their means are over the atoms. The mean bond length averages each kind of bond's median. The formation energy is from the elements' crystals and molecules, with no correction. The electrons' responses are plain r²SCAN's. The spectrum is of independent electrons on a finer mesh, with the empty bands raised by HSE06's shift. Tauc's line is fitted where α is 100,000 to 400,000 per cm. The index is at 1550 nm, from that spectrum alone. The index leaves out the defects' absorption, below the Tauc gap or under 0.25 eV in r²SCAN. A nearly gapless cell's index can be a fifth from the others'.", "check_against_measurements": {"summary": "Against measurements on chalcogenide films and glasses, this method's mean error, and its root-mean-square error in a change, were: density 3% low and 4% (32 cases, and 1 with no value); Young's modulus 14% low and 20% (32 cases); index 7% high and 11% (18 cases); dielectric constant κ 4% high and 24% (8 cases, and 2 with no value); Tauc gap 22% low and 29% (27 cases). Over amorphous materials of all sorts, they were 1% high and 2% for 50 bond lengths, and 1% high and 13% for 53 coordination numbers. Between like materials the Tauc gap did no better than predicting no change. There were too few cases to judge dielectric constant κ. No formation energy or thermal conductivity was compared.", "properties": {"density": {"bar": "met", "least_change_taken_as_resolved": "10%"}, "Young's modulus": {"bar": "missed, with an error in a change of 20%, against a bar of 13% and 44% for predicting no change", "least_change_taken_as_resolved": "22%"}, "refractive index": {"bar": "missed, with an error in a change of 11%, against a bar of 3.5% and 22% for predicting no change", "least_change_taken_as_resolved": "13%"}, "mean bond length": {"bar": "missed, with an error in a change of 2.7% among films, against a bar of 2% and 22% for predicting no change", "least_change_taken_as_resolved": "4%"}, "mean coordination number": {"bar": "missed, with an error in a change of 13% (15% among films), against a bar of 10% and 69% for predicting no change", "least_change_taken_as_resolved": "17%"}}, "failed": {"Tauc gap, between like materials": "an error in a change of 29%, against a bar of 9% and 24% for predicting no change"}}, "atoms_in_the_cell": {"Ge": 19, "Se": 81}, "density_g_per_cm3": 4.227, "youngs_modulus_gpa": 13.291, "mean_coordination": 2.38, "mean_bond_length_angstrom": 2.375, "formation_energy_ev_per_atom": -0.089, "static_dielectric_constant": 7.872, "refractive_index": 2.52, "tauc_gap_ev": 1.56, "bulk_modulus_gpa": 11.093, "shear_modulus_gpa": 5.111, "electronic_dielectric_constant": 6.274, "hse06_gap_between_levels_at_gamma_ev": 2.089, "failures": [], "structure_from_the_learned_potential": {"cubic_cell_side_angstrom": 14.532, "positions_angstrom": {"Ge": [[5.093, 4.217, 1.404], [2.999, 0.599, 5.935], [11.681, 10.337, 10.015], [1.905, 6.338, 9.08], [6.05, 2.858, 12.601], [3.172, 1.042, 11.209], [6.651, 7.266, 11.26], [14.29, 11.868, 5.08], [11.017, 3.43, 4.243], [6.48, 0.212, 5.389], [13.096, 10.62, 1.953], [8.354, 8.518, 1.977], [11.004, 2.015, 11.528], [6.362, 10.691, 10.187], [8.352, 9.511, 13.094], [10.182, 6.552, 3.578], [5.137, 13.824, 8.534], [9.25, 0.367, 4.048], [5.285, 7.327, 3.599]], "Se": [[1.867, 12.637, 13.274], [13.148, 4.444, 4.596], [6.284, 8.395, 13.304], [2.531, 2.524, 9.457], [9.451, 2.107, 13.339], [10.742, 8.226, 9.39], [1.183, 14.464, 11.925], [4.569, 1.966, 2.074], [3.875, 2.805, 5.382], [4.049, 8.867, 6.573], [9.434, 4.933, 5.136], [0.247, 1.734, 9.126], [9.955, 7.889, 12.296], [0.813, 10.452, 6.718], [5.228, 12.312, 14.393], [14.038, 10.039, 10.138], [3.119, 5.367, 0.715], [7.432, 1.904, 4.016], [14.145, 7.301, 0.867], [10.444, 0.661, 8.267], [10.737, 3.735, 9.888], [6.238, 1.144, 7.566], [0.123, 6.659, 7.516], [6.015, 5.107, 3.417], [0.312, 11.67, 8.694], [8.011, 14.252, 0.76], [2.959, 7.718, 3.37], [4.821, 5.779, 11.08], [13.071, 1.302, 14.392], [13.91, 3.094, 7.475], [6.038, 8.906, 1.995], [4.461, 13.887, 4.494], [10.661, 3.355, 1.906], [6.576, 11.97, 8.187], [9.202, 10.292, 0.633], [3.12, 13.351, 0.548], [2.217, 2.088, 1.781], [9.939, 13.942, 1.982], [12.983, 2.858, 1.545], [1.144, 12.453, 3.207], [0.922, 10.365, 2.115], [12.592, 6.524, 3.596], [13.363, 11.606, 13.063], [2.617, 4.582, 6.056], [6.778, 8.569, 9.282], [8.221, 13.137, 5.28], [3.225, 9.733, 4.569], [13.094, 5.115, 8.38], [11.173, 11.9, 8.248], [2.867, 13.695, 7.859], [11.3, 8.594, 7.11], [6.134, 3.897, 10.469], [14.16, 6.798, 11.725], [9.225, 6.381, 1.397], [5.083, 14.155, 10.883], [0.809, 0.706, 4.921], [1.194, 5.182, 11.045], [3.497, 8.809, 11.48], [12.254, 11.052, 4.147], [6.49, 12.645, 1.741], [7.622, 1.1, 12.209], [9.306, 8.674, 4.149], [1.84, 4.312, 2.393], [10.629, 14.409, 10.506], [3.834, 2.24, 13.128], [6.824, 4.324, 14.319], [6.098, 8.003, 5.748], [9.143, 2.55, 8.62], [14.032, 13.895, 6.329], [8.083, 11.44, 11.686], [0.678, 8.01, 13.446], [2.38, 8.639, 9.4], [11.134, 11.129, 12.186], [9.882, 10.461, 6.93], [12.177, 8.637, 1.001], [3.791, 5.374, 7.998], [13.139, 2.554, 12.379], [11.139, 1.276, 5.194], [4.201, 11.013, 11.198], [8.653, 6.03, 11.571], [12.623, 12.506, 0.536]]}}, "structure_relaxed_by_dft": {"cubic_cell_side_angstrom": 14.51, "positions_angstrom": {"Ge": [[4.946, 4.141, 1.517], [3.492, 0.55, 6.288], [11.432, 10.534, 10.075], [1.769, 6.313, 9.231], [6.119, 2.255, 12.981], [3.305, 0.713, 11.413], [6.858, 6.846, 11.474], [14.374, 12.163, 4.997], [11.321, 3.483, 3.635], [6.98, 0.052, 5.828], [12.926, 11.0, 1.956], [8.054, 8.585, 2.069], [10.617, 2.146, 11.115], [6.468, 10.192, 10.097], [8.335, 9.414, 13.171], [10.135, 6.602, 3.384], [5.317, 13.426, 8.763], [9.259, 0.588, 3.848], [5.029, 7.248, 3.69]], "Se": [[1.878, 12.035, 12.531], [13.3, 4.657, 4.196], [6.366, 8.126, 13.396], [2.964, 2.518, 9.897], [9.545, 1.909, 13.213], [10.869, 8.249, 9.566], [1.197, 14.242, 11.941], [3.696, 2.307, 2.533], [4.681, 2.654, 6.54], [3.74, 8.618, 6.739], [9.613, 4.733, 4.743], [0.769, 1.721, 9.132], [10.081, 7.887, 12.457], [0.665, 10.778, 6.784], [5.402, 11.887, 14.224], [13.833, 10.659, 10.13], [3.399, 5.456, 0.281], [7.632, 2.073, 4.768], [13.96, 7.936, 0.482], [11.919, 0.801, 8.374], [9.834, 3.595, 9.343], [6.852, 0.607, 8.131], [0.049, 6.608, 7.604], [5.968, 5.096, 3.449], [14.428, 12.245, 8.544], [6.531, 0.363, 1.648], [2.65, 7.4, 3.675], [5.015, 5.34, 11.441], [13.383, 2.451, 13.551], [0.055, 3.082, 7.414], [5.711, 8.903, 2.11], [4.961, 13.629, 5.04], [10.702, 3.741, 1.333], [6.394, 11.404, 8.058], [8.797, 10.46, 0.746], [3.005, 11.886, 0.027], [1.612, 2.677, 1.499], [8.873, 0.215, 1.528], [12.792, 4.256, 0.4], [1.313, 12.457, 3.148], [0.723, 10.42, 2.047], [12.559, 6.715, 3.239], [13.172, 11.94, 13.09], [3.292, 4.504, 6.182], [6.965, 8.004, 9.398], [8.776, 13.161, 5.156], [2.756, 9.491, 4.802], [13.202, 4.826, 8.276], [10.56, 11.892, 8.289], [3.03, 13.671, 8.161], [11.293, 8.596, 7.242], [6.189, 3.381, 10.878], [13.734, 6.591, 11.592], [8.993, 6.541, 1.288], [5.15, 13.656, 11.125], [1.544, 0.916, 4.92], [1.119, 5.224, 11.265], [3.581, 8.412, 11.568], [12.224, 11.458, 4.203], [5.783, 12.669, 1.884], [7.739, 0.57, 12.441], [9.142, 8.615, 4.193], [1.584, 4.997, 1.72], [10.808, 14.45, 10.258], [3.967, 1.5, 13.555], [6.889, 3.681, 0.215], [5.832, 8.002, 5.821], [10.214, 2.132, 7.502], [14.32, 14.334, 6.053], [8.108, 11.174, 11.558], [14.445, 8.49, 12.748], [2.032, 8.598, 9.785], [10.934, 11.292, 12.314], [9.551, 10.155, 7.081], [11.92, 9.048, 0.966], [3.804, 5.411, 8.32], [12.71, 3.195, 11.421], [11.521, 1.218, 4.297], [4.404, 10.574, 11.269], [8.941, 5.824, 12.033], [12.525, 12.922, 0.604]]}}, "run_times": ["melt and quench on a learned NEP in LAMMPS, and an anneal on PET-MAD-S 1.6, 6 runs (100 atoms): 662 to 1,177 s each on 4 vCPUs (AMD EPYC, Intel Xeon).", "r²SCAN+rVV10 relaxation in VASP, 6 runs (100 atoms): 343 to 1,573 s each on 16 vCPUs (AMD EPYC, Intel Xeon).", "r²SCAN response to a field in VASP, 4 runs (100 atoms): 1,077 to 2,618 s each on 16 vCPUs (AMD EPYC, Intel Xeon).", "r²SCAN+rVV10 force constants in VASP, 4 runs (100 atoms): 422 to 824 s each on 16 vCPUs (AMD EPYC, Intel Xeon).", "r²SCAN+rVV10 elastic constants in VASP, 6 runs (100 atoms): 700 to 1,347 s each on 16 vCPUs (AMD EPYC, Intel Xeon).", "HSE06 levels in VASP, 4 runs (100 atoms): 149 to 388 s each on 16 vCPUs (AMD EPYC, Intel Xeon).", "r²SCAN optical spectrum in VASP, 4 runs (100 atoms): 370 to 726 s each on 16 vCPUs (AMD EPYC, Intel Xeon)."]}